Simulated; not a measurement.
{"formula": "EuPtGe", "space_group": "P2_13", "property": "optical response and colour of a metal", "method": {"name": "r²SCAN", "program": "our DFT code", "known_error": "In our tests on 21 metals, its reflectance near 633 nm missed the measured one by 4 percentage points in the median, but by 19 to 28 in copper, TiN and AuAl₂, and in an earlier test by 38 in VN."}, "notes": ["The spectrum is that of independent particles, without local fields or spin–orbit coupling. The free electrons' damping isn't calculated, but taken as 0.1 eV. The transitions between bands are smeared by 0.1 eV, and their lifetimes, which would smooth peaks and dips, are left out.", "A reflectance is a flat surface's at normal incidence, and the colour is that of its mirror reflection in daylight. They and ε are means over polarisations. The film is free-standing and has that mean ε, and the sunlight is AM1.5G. The sphere is far smaller than the wavelength, and a value for a range is a mean over photon energy. The dip is the lowest clear local minimum from 390 to 750 nm, and its place is only rough.", "These are the figures of the magnetic order that is given, and can change much with that order. The plasma energy and colour can be far off if the moments are false. r²SCAN misplaces the f levels of Eu, so the transitions from or to them are unreliable.", "The lowest plasmon is taken as the first energy at which ε₁ rises through zero with an ε₂ under 2, or under 5 if that zero is sharp. The strongest peak of energy loss can lie far higher. Over 8 eV ε₁ often grazes zero, so the plasmon can be many eV wide, and another zero could have counted. Its energy hasn't been tested against measurement.", "The remaining notes are on the crystal's structure and ground state.", "r²SCAN puts Eu's filled 4f levels too high, which narrows the gap of a compound of divalent Eu or closes it, and its volume can be 5% too small.", "r²SCAN can choose the wrong magnetic order in a metal."], "caution": "The crystal's structure or ground state is in some doubt; see the notes after the results.", "values": {"unscreened_plasma_energy_of_free_electrons_eV": 2.23, "lowest_plasmon_eV": 12.79, "interband_onset_eV": null, "reflectance_percent": {"450 nm": 48, "550 nm": 47, "633 nm": 51, "650 nm": 50}, "permittivity_at_633_nm": {"ε1": 3.5, "ε2": 20}, "dip_in_reflectance": {"wavelength_nm": 700, "reflectance_percent": 47}, "interband_ε2": {"0.5 eV": 43, "0.75 eV": 31, "1 eV": 25, "1.25 eV": 25, "1.5 eV": 21, "2 eV": 19, "3 eV": 13, "5 eV": 5.3}, "colour_CIELAB": {"L*": 75, "a*": 2, "b*": 0, "C*": 2}, "sunlight_absorbed_by_an_opaque_piece_percent": 49, "daylight_through_a_10_nm_film_percent": 27, "absorption_of_a_small_sphere_in_water_um2_per_um3": {"400 to 700 nm": 16, "700 to 1350 nm": 5.8}, "mean_interband_ε2_from_800_to_2500_nm": 28}, "structure": {"cell": {"a": 6.532}, "sites": [["Eu", "4a", 0.124, 0.124, 0.124], ["Pt", "4a", 0.8273, 0.8273, 0.8273], ["Ge", "4a", 0.4227, 0.4227, 0.4227]], "relaxed_in": "r²SCAN", "starting_structure": "a measured one from the Crystallography Open Database"}, "ground_state": {"method": "r²SCAN", "program": "our DFT code", "energy_above_hull_meV_per_atom": 0, "magnetic_order": "ferromagnetic", "kind_of_order_is_decided_in_this_method": false}, "repeats": [{"of": "a metal's optical spectrum", "report": ["Where the record gives no value, any figure that this repeat has for it isn't a value either.", "Optical spectrum by independent particles, in VASP with r²SCAN, on the structure that r²SCAN relaxed in our DFT code, without local fields or spin–orbit coupling. It takes from our DFT code what the highest bands add to ε₁. The free electrons' damping isn't calculated, but taken as 0.1 eV. VASP smears the transitions by 0.25 eV, against 0.1 in our DFT code, so more of the lowest ones' absorption can show at 0.5 eV.", "The free electrons' plasma energy is 2.00 eV. The mean ε₁ first rises through zero at 0.25 eV, but with an ε₂ of 68 that is too damped to count as a plasmon. The lowest zero that is sharp, or has little loss, is the plasmon at 12.71 eV.", "The transitions between bands give a mean ε₂ of 39 at 0.5 eV, 27 at 1 eV, 18 at 2 eV, 12 at 3 eV and 5.7 at 5 eV. It is already over 1 at 0.3 eV, the lowest energy that is looked at, so no onset is given. A clear window, in which it stays under 1 just above the plasmon, is looked for only where the plasmon lies under 5 eV.", "At 633 nm (1.96 eV) the mean ε is 3.4 + 19i, which carries no surface plasmon at this wavelength, so that the quality −ε₁/ε₂ counts as 0, and a flat surface reflects 50%, as a mean over polarisations.", "It reflects 49% at 450 nm, 49% at 550 nm and 50% at 650 nm. In daylight that is a lightness L* of 75, with a* = 1 (red is positive and green negative) and b* = 0 (yellow is positive and blue negative), for a chroma of 1.", "An opaque piece absorbs 49% of sunlight (AM1.5G), and a free film 10 nm thick would pass 26% of daylight.", "A sphere of it in water, far smaller than the wavelength, has a cross-section for absorption, in μm² for each μm³, of 16 from 400 to 700 nm and 5.5 from 700 to 1350 nm, as means over photon energy. It has no strong, clear peak between 0.5 and 5 eV, but rises to 68 by 5 eV. The sphere's plasmon needs ε₁ near −3.5 and a small ε₂.", "From 800 to 2500 nm the transitions between bands give a mean ε₂ of 28. Within that range their ε₂ is 39 at 0.5 eV, 33 at 0.75 eV, 27 at 1 eV, 25 at 1.25 eV and 21 at 1.5 eV.", "These values are from the mean of the spectra on several k-meshes, whose plasma energies are 1.9, 2.0 and 2.0 eV."]}], "notes_on_the_results": {"notes": ["The mean ε₁ first rises through zero at 0.31 eV, but with an ε₂ of 54 that is too damped to count as a plasmon. The lowest zero that is sharp, or has little loss, is the plasmon at 12.79 eV.", "The mean ε₂ of the transitions between bands is already over 1 at 0.3 eV, the lowest energy that is looked at, so no onset is given. A clear window, in which it stays under 1 just above the plasmon, is looked for only where the plasmon lies under 5 eV.", "The absorption of a small sphere of it in water has no strong, clear peak between 0.5 and 5 eV, but rises to 67 μm² per μm³ by 5 eV. The sphere's plasmon needs ε₁ near −3.5 and a small ε₂.", "The remaining notes are on the crystal's structure and ground state.", "The magnetic order is undecided, since the lowest states are too close to rank with confidence.", "Spin–orbit coupling takes the ground state's density of states at the Fermi level from 0.46 to 1.12 per eV per atom. So large a change may come from a sharp peak, and is then unreliable."]}, "run_times": {"this_property": ["Our DFT code, r²SCAN single point with independent-particle optics (12 atoms, 432 k-points, 147 empty bands, spin-polarised): 17 min on 16 vCPUs (AMD EPYC)."]}}